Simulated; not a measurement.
{"formula": "ZnCr2O4", "space_group": "Fd-3m", "property": "magnetic ground state among collinear orders", "method": {"name": "r²SCAN+U (U = 1 eV on Cr)", "program": "dft", "known_error": "On oxides and halides with a U in our tests, it told rightly whether a magnet has a net moment or is an antiferromagnet in 158 of 184, missed measured ordered moments by 0.3 μB on average, and gave an order to 10 of 11 that really have none. Its competing phases and elements may have used any of our builds. Put on one zero, their energies agreed within 0.13 meV per atom in nine of ten, but about one magnetic run in fifty ended in another state."}, "notes": ["The moments are spins alone, and a site's is that within a sphere whose radius is about 0.4 of its atom's shortest bond.", "In our tests on oxides, the gap in r²SCAN with a U missed measured ones by 0.5 eV on average, and was about as often too wide as too narrow."], "caution": "Some of these results are doubtful; see the notes after them.", "values": {"magnetic_order": "antiferromagnetic", "kind_of_order_is_decided_in_this_method": true, "net_moment_μB_per_formula_unit": 0.0, "site_moments_μB": {"Cr": [2.43, -2.43]}, "list_of_orders": [{"order": "the ground state's order (spins opposed in 2/3 of the Cr–Cr pairs at 2.95 Å and 1/3 at 5.11 Å)", "energy_meV_per_magnetic_atom": -22}, {"order": "spins opposed in 2/3 of the Cr–Cr pairs at 2.95 Å and 2/3 at 5.11 Å", "energy_meV_per_magnetic_atom": -20}, {"order": "spins opposed in half of the Cr–Cr pairs at 2.95 Å and half at 5.11 Å", "energy_meV_per_magnetic_atom": -15.1}, {"order": "spins opposed in 1/3 of the Cr–Cr pairs at 2.95 Å and 2/3 at 5.11 Å", "energy_meV_per_magnetic_atom": -11.7}, {"order": "parallel spins", "energy_meV_per_magnetic_atom": 0}]}, "structure": {"origin_choice": 2, "cell": {"a": 8.33}, "sites": [["Zn", "8a", 0.125, 0.125, 0.125], ["Cr", "16d", 0.5, 0.5, 0.5], ["O", "32e", 0.2612, 0.2612, 0.2612]], "relaxed_in": "r²SCAN+U (U = 1 eV on Cr)", "starting_structure": "a calculated one from the Open Quantum Materials Database"}, "measured": ["The measured magnetic order is antiferromagnetic, in a non-collinear, commensurate pattern, by neutron scattering, at low temperature (quoted by Glazkov et al., arXiv:0807.0546, 2008).", "A real order can be non-collinear, or repeat over a longer distance than any of the few arrangements that are calculated."], "ground_state": {"method": "r²SCAN+U", "program": "dft", "energy_above_hull_meV_per_atom": 0}, "notes_on_the_results": {"notes": ["By their coarse meshes of k-points, the list's energies can be several meV off.", "The crystal's relaxation began in space group I4_1/amd with 14 atoms in the primitive cell, and ended within 0.03 Å of the higher symmetry of space group Fd-3m.", "Learned potentials relaxed some other structures of this formula and put them higher, and DFT didn't calculate them, so one may still be lower.", "Spins are opposed in 2/3 of the Cr–Cr pairs at 2.94 Å. The spins form (210) layers 0.9 Å apart, two up and two down.", "This is the lowest state found from six collinear starts. The list's distances and energies, per Cr, are from rougher runs with fewer k-points, on the structure relaxed from parallel spins. With the two compared states relaxed and with the full k-points, this state lies 25 meV per Cr below parallel spins. The list leaves out the state without moments, which lies at +2706.", "In its magnetic order, a distortion strains the crystal by up to 0.2% and shifts atoms by up to 0.01 Å, which is averaged out in the structure that is given."]}}